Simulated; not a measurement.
{"formula": "Li2WSi2O7", "space_group": "P-1", "property": "relaxed structure and formation energy", "method": {"name": "r²SCAN+U (U = 3 eV on W)", "program": "dft", "known_error": "On oxides and halides with a U in our tests, it missed measured formation enthalpies by 0.03 eV per atom and volumes by 1% on average. Its competing phases and elements may have used any of our builds. Put on one zero, their energies agreed within 0.13 meV per atom in nine of ten, but about one magnetic run in fifty ended in another state."}, "notes": ["The values with spin–orbit coupling rest on a further run, with no atom moved and the spins started along c. All the others leave it out.", "The hull is built from a list of measured and predicted phases of these elements, in the same method. Most of those were relaxed by a learned potential and then loosely by DFT, which in a few left the potential's cell as it was.", "The energies of the metals with a U, and of O₂, F₂ and Cl₂, each have a shift that is fitted to measured formation enthalpies.", "A label such as Li1 counts that element's sites, in the structure's order.", "The formation energy is relative to bcc Li, W's fitted energy, diamond Si and O₂'s fitted energy.", "Our list of phases has no other structure of this formula, so none was compared.", "The formation energy isn't corrected for spin–orbit coupling.", "The gap in r²SCAN+U may be too narrow, but a U on Mo or W can also open a gap in a crystal that is really a metal.", "The magnetic orders were compared without spin–orbit coupling, which is strong on W, and can change which is lowest.", "r²SCAN+U can choose the wrong magnetic order, or give one to a crystal that really has none."], "caution": "Some of these results are doubtful; see the notes after them.", "structure": {"cell": {"a": 5.314, "b": 6.143, "c": 8.604, "alpha": 71.02, "beta": 87.1, "gamma": 85.08}, "sites": [["Li", "2i", 0.1965, 0.0555, 0.3527], ["Li", "2i", 0.2761, 0.199, 0.9689], ["W", "2i", 0.2574, 0.5758, 0.2218], ["Si", "2i", 0.1988, 0.733, 0.8427], ["Si", "2i", 0.2926, 0.2016, 0.6291], ["O", "2i", 0.0859, 0.2965, 0.7389], ["O", "2i", 0.0985, 0.32, 0.1425], ["O", "2i", 0.2177, 0.934, 0.6593], ["O", "2i", 0.2647, 0.8298, 0.9918], ["O", "2i", 0.2606, 0.3182, 0.4337], ["O", "2i", 0.3984, 0.5237, 0.8405], ["O", "2i", 0.4226, 0.813, 0.3089]], "relaxed_in": "r²SCAN+U (U = 3 eV on W)", "before_relaxation": {"source": "a calculated one from the Alexandria database", "space_group": "P-1", "cell": {"a": 5.426, "b": 6.199, "c": 8.81, "alpha": 70.7, "beta": 86.74, "gamma": 84.95}, "sites": [["Li", "2i", 0.1996, 0.0535, 0.3513], ["Li", "2i", 0.2471, 0.1986, 0.9626], ["W", "2i", 0.2625, 0.5741, 0.2223], ["Si", "2i", 0.1943, 0.731, 0.844], ["Si", "2i", 0.291, 0.2025, 0.6285], ["O", "2i", 0.0823, 0.3048, 0.7308], ["O", "2i", 0.0996, 0.3222, 0.1437], ["O", "2i", 0.2152, 0.9338, 0.6635], ["O", "2i", 0.2462, 0.8283, 0.9929], ["O", "2i", 0.2699, 0.3116, 0.4343], ["O", "2i", 0.3932, 0.5208, 0.8446], ["O", "2i", 0.4295, 0.8113, 0.3074]]}}, "values": {"formation_energy_eV_per_atom": -2.625, "energy_above_hull_meV_per_atom": 65, "band_gap_eV": 2.06, "gap_is_direct": false, "least_direct_gap_eV": 2.13, "density_g_per_cm3": 4.59, "volume_Å3_per_atom": 11.02, "magnetic_order": "antiferromagnetic", "kind_of_order_is_decided_in_this_method": true, "net_moment_μB_per_formula_unit": 0.0, "band_gap_with_spin_orbit_eV": 2.07, "dimensions_of_bonding": 3, "is_polar": false, "nearest_neighbours_Å": {"Si–O": 1.6, "Li–O": 1.95, "W–O": 1.98}, "neighbours": {"Li1": "5 O (4 at 1.95 to 2.20 and 1 at 2.50 Å)", "Li2": "5 O at 2.03 to 2.46 Å [2 more O at 2.83 to 2.89 Å]", "W": "6 O at 1.98 to 2.15 Å [WO₆ octahedron, angles 81 to 97°]", "Si1 and Si2": "4 O at 1.60 to 1.66 Å [SiO₄ tetrahedron, angles 102 to 116°]", "O1, O5, O6 and O7": "1 Si at 1.60 to 1.62 Å, 1 W at 1.98 to 2.11 Å and 1 Li at 1.95 to 2.15 Å", "O2": "1 Si at 1.63 Å, 2 Li at 2.03 and 2.05 Å and 1 W at 2.15 Å", "O3": "2 Si at 1.66 Å (124° apart) and 2 Li at 2.20 and 2.50 Å", "O4": "1 Si at 1.64 Å, 1 W at 2.08 Å and 2 Li at 2.22 and 2.46 Å"}, "shortest_distances_of_other_pairs_Å": {"Li–Si": 2.72, "Si–Si": 2.94, "Li–W": 3.06, "W–Si": 3.11, "Li–Li": 3.14}, "lowest_mixture_of_other_formulas": [{"formula": "Li2WO4", "space_group": "I4_1/amd", "share_of_atoms": 0.389, "formation_energy_eV_per_atom": -2.369, "structure_is_from": "the Materials Project"}, {"formula": "SiO2", "space_group": "P3_221", "share_of_atoms": 0.333, "formation_energy_eV_per_atom": -3.12, "structure_is_from": "the Materials Project"}, {"formula": "Li2Si2O5", "space_group": "Ccc2", "share_of_atoms": 0.25, "formation_energy_eV_per_atom": -2.916, "structure_is_from": "the Materials Project"}, {"formula": "W", "share_of_atoms": 0.028}], "energy_above_that_mixture_meV_per_atom": 65}, "notes_on_the_results": {"notes": ["DFT reaches this structure both by itself and after a learned potential has taken the relaxation's first steps. No distortion of lower symmetry was looked for, except any that an order of spins or orbitals brings, so the crystal may be unstable against one.", "The lowest orders that were compared lie within 1 meV per magnetic atom of each other, so in this method the crystal would order only below about 10 K, if at all, unless other pairs of spins couple more strongly.", "Through its 5 O, Li1 shares edges with 1 Li, 1 W and 2 Si, and corners with 1 Li (Li–O–Li 101°), 1 W and 3 Si. Through its 5 O, Li2 shares edges with 1 Li and 1 W, and corners with 1 Li (Li–O–Li 101°), 3 W and 5 Si. Through its 6 O, W shares edges with 2 Li, and corners with 4 Li and 6 Si. Through its 4 O, Si1 shares an edge with 1 Li, and corners with 5 Li, 3 W and 1 Si (Si–O–Si 124°). Through its 4 O, Si2 shares an edge with 1 Li, and corners with 3 Li, 3 W and 1 Si (Si–O–Si 124°).", "The lowest calculated mixture of competing phases rests on the fitted energy of W, with which that metal's compounds are usually off by 0.1 eV for each of its atoms, and seldom by over 0.3. Alloys and other metal-rich compounds of W are left out in r²SCAN+U, and one of them might lower the mixture.", "Occupations of the d shells' natural orbitals, out of 1 for each spin, with U = 3 eV on W: W, majority 0.99, 0.98, 0.33, 0.29, 0.23 and minority 0.30, 0.28, 0.18, 0.14, 0.12.", "The electrons with a U may settle in several states, and this is the lowest that a search found in this cell.", "The band gap is indirect, from the zone-boundary point k = (0.5, 0.5, 0) to the zone-boundary point k = (0, 0.5, 0.5). The least direct gap lies at a point near k = (0.5, 0.45, 0.25). Here k is in the reciprocal axes of the conventional cell."]}, "run_times": {"relaxation_and_ground_state": ["The learned potential PET-MAD, first guess at the structure, which DFT may not use (24 atoms): 12 s on 4 vCPUs (AMD EPYC).", "r²SCAN+U single point, 30 runs: from 8 s (24 atoms, 48 k-points, spin-polarised, light settings) to 59 s (24 atoms, 168 k-points, spin-polarised) on 16 vCPUs (Intel Xeon), summing to 9.5 min.", "r²SCAN+U single point (24 atoms, 45 k-points, light settings): 19 s on 4 vCPUs (Intel Xeon).", "r²SCAN+U search for the lowest filling of the orbitals, 3 runs (24 atoms, 12 k-points, spin-polarised, light settings): 40 s to 4.8 min each on 4 vCPUs (Intel Xeon), summing to 10 min.", "r²SCAN+U relaxation, 3 runs (24 atoms): from 16 s (45 k-points, 10 steps) to 56 s (45 k-points, spin-polarised, 10 steps) on 16 vCPUs (Intel Xeon), summing to 96 s.", "r²SCAN+U single point with band energies, 3 runs (24 atoms, spin-polarised): from 18 s (24 k-points, bands at 14 k-points) to 99 s (168 k-points, bands at 101 k-points) on 16 vCPUs (Intel Xeon), summing to 3.1 min.", "r²SCAN+U+SOC single point with band energies (24 atoms, 24 k-points, bands at 14 k-points): 49 s on 16 vCPUs (Intel Xeon).", "Together these used 4.7 vCPU-hours."]}}